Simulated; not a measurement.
{"formula": "BiNb6S8", "space_group": "P-3", "property": "band gap", "method": {"name": "HSE06, without phonons or spin–orbit coupling", "program": "dft", "known_error": "In our tests HSE06 closed several narrow gaps, of up to 0.3 eV, and an optical one of 0.75 eV. A zero can also be false where the real crystal has a lower symmetry."}, "notes": ["The calculation keeps the crystal's symmetry, so it could miss a gap that needs orbitals or charges to order, or atoms to pair."], "caution": "Some of these results are doubtful; see the notes after them.", "values": {"band_gap_eV": 0.0}, "structure": {"cell": {"a": 9.692, "c": 3.362}, "sites": [["Bi", "1a", 0, 0, 0], ["Nb", "6g", 0.1109, 0.4864, 0.2493], ["S", "2d", "1/3", "2/3", 0.7495], ["S", "6g", 0.056, 0.7132, 0.2499]], "relaxed_in": "r²SCAN", "starting_structure": "a calculated one from the Materials Project"}, "ground_state": {"method": "r²SCAN", "program": "dft", "energy_above_hull_meV_per_atom": 84, "band_gap_eV": 0.0, "band_gap_with_spin_orbit_eV": 0.0, "magnetic_order": "antiferromagnetic", "kind_of_order_is_decided_in_this_method": false}, "notes_on_the_results": {"notes": ["HSE06 loses the moments that r²SCAN has, so its result is for a state without any.", "The remaining notes are on the crystal's structure and ground state.", "The magnetic order is undecided, since the lowest states are too close to rank with confidence. Only some starts reach its moments, and DFT often gives such a metal moments that the real one lacks, so this one's may not be real.", "Spin–orbit coupling takes the ground state's density of states at the Fermi level from 0.33 to 0.20 per eV per atom.", "The moments vanish in a run with spin–orbit coupling, so the magnetic order that is given may exist only without it."]}, "run_times": {"this_property": ["HSE06 single point with band energies, 2 runs (30 atoms, 36 k-points, bands at 12 k-points, spin-polarised): 2.9 to 5.4 min each on 32 vCPUs (AMD EPYC).", "PBEsol+U single point, 4 runs (30 atoms, 9 k-points, spin-polarised): 14 to 30 s each on 4 vCPUs (AMD EPYC), summing to 75 s.", "PBEsol+U search for the lowest filling of the orbitals (30 atoms, 9 k-points, spin-polarised, light settings): 18 min on 4 vCPUs (AMD EPYC).", "PBEsol+U single point (30 atoms, 9 k-points, spin-polarised): 10 min on 4 vCPUs (AMD EPYC).", "Together these used 6.4 vCPU-hours."]}}